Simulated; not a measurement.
{"formula": "Hf8C4N3", "space_group": "C2/m", "property": "optical response and colour of a metal", "method": {"name": "r²SCAN", "program": "dft", "known_error": "In our tests on 21 metals, its reflectance near 633 nm missed the measured one by 4 percentage points in the median, but by 19 to 28 in copper, TiN and AuAl₂, and in an earlier test by 38 in VN."}, "notes": ["The spectrum is that of independent particles, without local fields or spin–orbit coupling. The free electrons' damping isn't calculated, but taken as 0.1 eV. The transitions between bands are smeared by 0.1 eV, and their lifetimes, which would smooth peaks and dips, are left out.", "A reflectance is a flat surface's at normal incidence, and the colour is that of its mirror reflection in daylight. They and ε are means over polarisations. The film is free-standing and has that mean ε, and the sunlight is AM1.5G. The sphere is far smaller than the wavelength, and a value for a range is a mean over photon energy.", "The lowest plasmon is taken as the first energy at which ε₁ rises through zero with an ε₂ under 2, or under 5 if that zero is sharp. The strongest peak of energy loss can lie far higher. Over 8 eV ε₁ often grazes zero, so the plasmon can be many eV wide, and another zero could have counted. Its energy hasn't been tested against measurement."], "structure": {"cell": {"a": 9.159, "b": 9.18, "c": 6.481, "beta": 134.86}, "sites": [["Hf", "4g", 0, 0.2443, 0], ["Hf", "4h", 0, 0.2523, 0.5], ["Hf", "4i", 0.2441, 0, 0.4874], ["Hf", "4i", 0.2455, 0, -0.0001], ["C", "2a", 0, 0, 0], ["C", "2d", 0, 0.5, 0.5], ["C", "4e", 0.25, 0.25, 0], ["N", "2c", 0, 0, 0.5], ["N", "4f", 0.25, 0.25, 0.5]], "relaxed_in": "r²SCAN", "starting_structure": "a calculated one from the Alexandria database"}, "values": {"unscreened_plasma_energy_of_free_electrons_eV": 3.77, "least_unscreened_plasma_energy_over_polarisations_eV": 3.6, "polarisation_of_plasmon_and_onset": "none, as they are those of the mean ε", "lowest_plasmon_eV": 21.24, "interband_onset_eV": null, "reflectance_percent": {"450 nm": 36, "550 nm": 46, "633 nm": 49, "650 nm": 49}, "permittivity_at_633_nm": {"ε1": 0.1, "ε2": 15}, "interband_ε2": {"0.5 eV": 40, "0.75 eV": 32, "1 eV": 31, "1.25 eV": 23, "1.5 eV": 16, "2 eV": 14, "3 eV": 7.4, "5 eV": 7.0}, "colour_CIELAB": {"L*": 74, "a*": -2, "b*": 10, "C*": 11}, "sunlight_absorbed_by_an_opaque_piece_percent": 48, "daylight_through_a_10_nm_film_percent": 34, "width_of_hyperbolic_range_eV": 0.0, "absorption_of_a_small_sphere_in_water_um2_per_um3": {"400 to 700 nm": 21, "700 to 1350 nm": 7.5}, "mean_interband_ε2_from_800_to_2500_nm": 27}, "ground_state": {"method": "r²SCAN", "program": "dft", "energy_above_hull_meV_per_atom": 0, "magnetic_order": "none"}, "notes_on_the_results": {"notes": ["The free electrons' plasma energy is 3.77 eV (4.0 at 24° from a, 3.7 along b and 3.6 at 21° from c). The mean ε₁ first rises through zero at 1.69 eV, but with an ε₂ of 14 that is too damped to count as a plasmon. The lowest zero that is sharp, or has little loss, is the plasmon at 21.24 eV.", "The mean ε₂ of the transitions between bands is already over 1 at 0.3 eV, the lowest energy that is looked at, so no onset is given. A clear window, in which it stays under 1 just above the plasmon, is looked for only where the plasmon lies under 5 eV.", "At 633 nm, by axis, ε is −1.5 + 13i at 33° from a, −0.10 + 15i along b and 1.9 + 16i at 12° from c.", "The absorption of a small sphere of it in water has no strong, clear peak between 0.5 and 5 eV. The sphere's plasmon needs ε₁ near −3.5 and a small ε₂.", "From 1.63 eV to 2.63 eV, ε₁ is negative for one polarisation and positive for another, and that is the widest of several such stretches. But to count as hyperbolic it has to be larger in size than ε₂ in both, and no such range is 0.05 eV wide. Within that stretch it comes nearest at 1.96 eV, where ε is −1.5 + 13i at 33° from a and 1.9 + 16i at 12° from c."]}, "run_times": {"this_property": ["r²SCAN single point with independent-particle optics (15 atoms, 300 k-points, 102 empty bands): 2.5 h on 16 vCPUs (AMD EPYC)."]}}